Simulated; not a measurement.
{"material": "amorphous Si₆₀B₄₀ at 1.956 g/cm³", "nominal_atomic_percent": {"B": 40.0, "Si": 60.0}, "how_its_cells_were_made": "Learned potentials (NEPs) cooled 6 melts of about 100 atoms (starting temperature 2200 to 2400 K) at 5.1 to 21 K/ps, at the stated density. Of several coolings of each, the amorphous one of lowest energy was annealed by the learned potential PET-MAD. The amorphous ones were 6 from NEP89. VASP, in r²SCAN+rVV10 without spin, then relaxed each glass's atoms at 0 K. Springs hindered gas molecules from forming while it was hot. The density is an input. So fast a quench leaves far more dangling bonds than a real film has, and the composition may really crystallise or unmix.", "remarks": ["Some of these results are doubtful; see the notes after them."], "cells": 3, "density": {"method": "It's an input.", "g_per_cm3": 1.96}, "pressure": {"method": "The static pressure at that density, in r²SCAN+rVV10 by our DFT code.", "known_error": "It was within 1.5 GPa of VASP's in 19 films. It depends on the quench, and isn't a prediction of a deposited film's stress.", "gpa": -5.6}, "thermal_conductivity": {"method": "Calculated by the harmonic theory of Allen and Feldman, in r²SCAN+rVV10 without spin, by our plane-wave PAW DFT code. That relaxed each cell's atoms again at its volume, to 0.003 eV/Å, and found its force constants by perturbation theory, at 500 eV and the k-point (¼, ¼, ¼). They were interpolated to 4×4×4 wavevectors. The long-ranged forces of the Born charges are left out in every cell, where the filled and empty levels at that k-point, which may be a defect's, lie within 0.5 eV, and the levels there are smeared by 0.05 eV. A mode's diffusivity sums its couplings to the others by the heat flux, and we gave that sum's delta function a Gaussian's standard deviation of 1.2 meV, which is four spacings of the lower half of the modes. The modes have Bose–Einstein statistics, and the structure is frozen at every temperature. Anharmonicity, the long free paths of sound waves, any electrons' heat and a film's interfaces are left out.", "known_error": "It failed its check, and can read far too low. For 17 films of silicon nitride, silicon and carbon at room temperature, it gave a median 0.7 of the measured value, and 0.4 to 1.0 for eight in ten. It told them apart no better than one constant does. Hydrogenated silicon came out at a third of the measured value, and a bulk diamond-like carbon at under a tenth. Three carbon films read 0.8 to 1.5 at room temperature, and 0.4 to 0.9 at 100 K.", "numerical_tests": "In tests on ten networks' cells, more k-points moved the value at 300 K by 1% or less, and the Born charges' forces by up to 3%. Twice the atoms raised silicon's by 11%. VASP's force constants, with our own sum, agreed within about 1% in one cell.", "cautions": ["Some of these results are doubtful; see the notes after them."], "at_300_k_w_per_m_k": 0.623, "its_standard_error_over_the_cells": 0.005, "by_cell_at_300_k_w_per_m_k": {"1": 0.615, "2": 0.622, "3": 0.631}, "thermal_diffusivity_at_300_k_mm2_per_s": 0.373, "by_temperature_w_per_m_k": {"100 K": 0.358, "150 K": 0.481, "200 K": 0.553, "250 K": 0.596, "300 K": 0.623, "400 K": 0.654, "500 K": 0.669, "600 K": 0.678}, "notes_on_the_results": {"cautions": ["In every cell, halving or doubling the Gaussian changes the value at 100 K by 13 to 17%."]}}, "minimum_thermal_conductivity": {"method": "Cahill and Pohl's formula, for comparison, with the speeds of sound from Voigt's averages of VASP's r²SCAN+rVV10 elastic constants. For those a learned potential proposed how the ions follow a strain.", "known_error": "For 17 films, the value at 300 K was a median 0.75 of the measured one, and 0.55 to 1.5 for eight in ten. It told them apart no better than one constant does.", "longitudinal_and_transverse_speeds_km_per_s": [7.71, 4.79], "at_300_k_w_per_m_k": 1.1, "at_high_temperature_w_per_m_k": 1.4}, "thermodynamics": {"method": "Our harmonic sums over the same r²SCAN+rVV10 modes of our DFT code, at constant volume.", "known_error": "They weren't checked against measurements. They leave out anharmonicity, expansion, the glass transition and the configurational entropy.", "heat_capacity_j_per_g_k": {"100 K": 0.305, "150 K": 0.501, "200 K": 0.655, "250 K": 0.769, "300 K": 0.854, "400 K": 0.965, "500 K": 1.03, "600 K": 1.07}, "vibrational_entropy_at_300_k_j_per_k_and_mole_of_atoms": 16.8, "zero_point_energy_mev_per_atom": 75.5}, "vibrations": {"method": "Our sums over the same harmonic r²SCAN+rVV10 modes and Allen–Feldman diffusivities of our DFT code, with the cells pooled. A participation ratio is 1 where all atoms share a mode's energy equally.", "known_error": "They weren't checked against measurements. In four cells of various glasses, VASP's wavenumbers agreed within about 5 cm⁻¹ (root mean square). So small a cell describes the lowest band poorly, and overstates a localised mode's participation ratio.", "columns": ["per cent of the modes", "their mean diffusivity in mm²/s", "per cent of the conductivity at 300 K", "their mean participation ratio at Γ"], "by_wavenumber_per_cm": {"0 to 100": [3.0, 1.72, 18.6, 0.27], "100 to 200": [18.6, 0.552, 36.3, 0.39], "200 to 300": [16.3, 0.438, 23.5, 0.4], "300 to 400": [18.4, 0.271, 14.8, 0.39], "400 to 500": [15.8, 0.126, 5.2, 0.29], "500 to 600": [7.8, 0.049, 0.8, 0.15], "600 to 700": [6.4, 0.04, 0.4, 0.12], "700 to 800": [6.2, 0.028, 0.2, 0.11], "800 to 900": [4.2, 0.014, 0.1, 0.08], "900 to 1000": [2.0, 0.004, 0.0, 0.04], "1000 to 1100": [0.8, 0.002, 0.0, 0.03], "1100 to 1200": [0.4, 0.0, 0.0, 0.03]}}, "notes_on_the_results": {"remarks": ["At this density 3 of the 6 melts ended with a large hole, or with no network that runs through the cell in all three directions, and are left out.", "The cells that count have small voids, as 5% of their volume lies over 2.5 Å from any atom."]}, "run_times": ["r²SCAN+rVV10 relaxation, perturbation theory and Allen–Feldman sums in our DFT code, 3 runs (100 atoms): 527 to 627 s each on 16 vCPUs (AMD EPYC)."]}